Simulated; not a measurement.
{"formula": "NaPH2Se2", "space_group": "C2/m", "property": "Bader charges", "method": {"name": "r²SCAN+rVV10, with Bader's analysis of the density", "program": "our DFT code", "known_error": "In our tests on over 100 crystals, our DFT code's and VASP's mean charges of an element differed by 0.01 e in the median, and by about 0.3 e at most, in perchlorates, where our DFT code's match a calculation with all the electrons."}, "notes": ["A Bader charge is not an oxidation state: in a salt it's usually smaller, and in an alloy it also counts how the atoms share the space.", "Our own script averages the atoms' charges, and gives any maximum of the density on a bond between two like atoms of a non-metal or metalloid to those atoms.", "The remaining notes are on the crystal's structure and ground state.", "The gap in r²SCAN+rVV10 is typically 20 to 30% too narrow, by our tests."], "values": {"mean_charges_e": {"Na": 0.85, "P": 1.42, "H": -0.51, "Se": -0.62}, "mean_basin_volumes_Å3": {"Na": 9.9, "P": 12.9, "H": 10.4, "Se": 37.6}}, "structure": {"cell": {"a": 9.831, "b": 7.527, "c": 6.675, "beta": 105.79}, "sites": [["Na", "4g", 0, 0.2231, 0], ["P", "4i", 0.313, 0, 0.2596], ["H", "8j", 0.0997, 0.3545, 0.6517], ["Se", "4i", 0.1272, 0, 0.3711], ["Se", "4i", 0.276, 0, 0.9232]], "relaxed_in": "r²SCAN+rVV10", "starting_structure": "a calculated one, made by putting other elements into a structure from the Materials Project or the Crystallography Open Database and relaxing it with the learned potential PET-OMat"}, "ground_state": {"method": "r²SCAN+rVV10", "program": "our DFT code", "energy_above_hull_meV_per_atom": 6, "magnetic_order": "none"}, "run_times": {"this_property": ["Our DFT code, r²SCAN+rVV10 single point with Bader charges (12 atoms, 180 k-points): 5 s on 16 vCPUs (AMD EPYC)."]}}